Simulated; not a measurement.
{"formula": "NaHgInCl6", "space_group": "P-31c", "property": "orbital make-up of the electronic states", "method": {"name": "r²SCAN+rVV10, with Löwdin's projections of the states", "program": "our DFT code", "known_error": "In our tests on 61 crystals, our DFT code and VASP agreed within 0.05 eV on a centre and 1 point on a share nine times in ten, but another choice of orbitals often changes a share by 10 to 60% of itself, and typically moves a centre by 0.1 eV, or by 0.3 for an early metal's d and 0.7 for a metal's p."}, "notes": ["Our DFT code projects the states on free atoms' orbitals, made orthogonal by Löwdin's method, and our own script averages over energy, so counts and shares are approximate.", "A shell's centre is the mean energy of the middle 80% of its filled states, over all its element's atoms, and its marks are the means around their 10% and 90% points. Its count includes its share of the bonds, so a formally empty shell has one too.", "Energies are from the valence-band top, and states are counted down to −17 eV. A shell may have gaps between its marks, so its centre is a mean and needn't be a level. Weight in a distant band can pull a mark far out, and the centre too.", "The shares of the highest filled and the lowest empty state are means over any states that are degenerate with them. Those within 0.3 eV can differ, since a flatter band nearby can outweigh that state.", "These states are calculated without spin–orbit coupling, which would split Hg 5d and In 5p.", "The remaining notes are on the crystal's structure and ground state.", "The gap of a halide in r²SCAN+rVV10 is typically 25 to 35% too narrow, by our tests."], "caution": "Some of these results are doubtful; see the notes after them.", "values": {"filled_shells": {"Hg 5d": {"electrons_per_atom": 10.0, "centre_eV": -4.93, "lower_mark_eV": -5.2, "upper_mark_eV": -2.8}, "In 5s": {"electrons_per_atom": 0.8, "centre_eV": -6.25, "lower_mark_eV": -14.4, "upper_mark_eV": -4.2}, "In 5p": {"electrons_per_atom": 1.4, "centre_eV": null, "lower_mark_eV": null, "upper_mark_eV": -2.1}, "Cl 3p": {"electrons_per_atom": 5.5, "centre_eV": -1.48, "lower_mark_eV": -3.7, "upper_mark_eV": -0.3}}, "shares_within_0.3_eV_of_the_valence_band_top_percent": {"Cl 3p": 87, "Hg 5d": 12, "the rest": 1}, "shares_within_0.3_eV_of_the_conduction_band_bottom_percent": {"Cl 3p": 25, "In 5s": 11, "the rest": 64}, "shares_of_the_highest_filled_state_percent": {"Cl 3p": 87, "Hg 5d": 13, "the rest": 1}, "shares_of_the_lowest_empty_state_percent": {"Cl 3p": 20, "In 5s": 13, "the rest": 66}}, "structure": {"cell": {"a": 6.626, "c": 12.016}, "sites": [["Na", "2b", 0, 0, 0], ["Hg", "2c", "1/3", "2/3", 0.25], ["In", "2d", "2/3", "1/3", 0.25], ["Cl", "12i", 0.0167, 0.3603, 0.6285]], "relaxed_in": "r²SCAN+rVV10", "starting_structure": "a calculated one from the Alexandria database"}, "ground_state": {"method": "r²SCAN+rVV10", "program": "our DFT code", "energy_above_hull_meV_per_atom": 10, "magnetic_order": "none"}, "notes_on_the_results": {"notes": ["Part of In 5p lies far down, among the s bands, which pull its lower mark down to −14.0 eV, and can pull its centre too, which comes out at −7.40 eV, so neither is given as a value.", "The rest of the states lies in shells that aren't named, such as most elements' outer s, or in no orbital, as between the atoms. At the conduction-band bottom it is so large that the named shells are a poor description. Most metals' empty p shells aren't projected on, so their neighbours' counts and shares take in part of that weight."]}, "run_times": {"this_property": ["Our DFT code, r²SCAN+rVV10 single point with density of states (18 atoms, 75 k-points, 500-point k-mesh for the density of states): 26 s on 16 vCPUs (Intel Xeon)."]}}